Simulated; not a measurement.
{"formula": "CeCoGe2", "space_group": "Cmcm", "property": "orbital make-up of the electronic states", "method": {"name": "r²SCAN, with Löwdin's projections of the states", "program": "our DFT code", "known_error": "In our tests on 61 crystals, our DFT code and VASP agreed within 0.05 eV on a centre and 1 point on a share nine times in ten, but another choice of orbitals often changes a share by 10 to 60% of itself, and typically moves a centre by 0.1 eV, or by 0.3 for an early metal's d and 0.7 for a metal's p."}, "notes": ["Our DFT code projects the states on free atoms' orbitals, made orthogonal by Löwdin's method, and our own script averages over energy, so counts and shares are approximate.", "A shell's centre is the mean energy of the middle 80% of its filled states, over all its element's atoms, and its marks are the means around their 10% and 90% points. Its count includes its share of the bonds, so a formally empty shell has one too.", "Energies are from the Fermi level, and states are counted down to −12 eV, or −17 for Ce 5d, Ge 4s and Ge 4p. A shell may have gaps between its marks, so its centre is a mean and needn't be a level. Weight in a distant band can pull a mark far out, and the centre too.", "Densities of states are of both spins, and are converged to about 5%, except beside narrow peaks and in dips. Those at the Fermi level are averaged over about 0.1 eV, so beside a steep edge they take in its tail.", "The rest of the states lies in shells that aren't named, such as most elements' outer s, or in no orbital, as between the atoms. Most metals' empty p shells aren't projected on, so their neighbours' counts and shares take in part of that weight.", "The d shell of Ce is wide enough to take in part of the neighbours' states, so its weight in the filled states and at the Fermi level can be too high.", "These states are calculated without spin–orbit coupling, which would split Ce 4f.", "The remaining notes are on the crystal's structure and ground state.", "r²SCAN leaves the 4f electron of trivalent Ce at the Fermi level, which can make an insulator a metal. A partly filled 4f shell has several states in r²SCAN, and a calculation can end in one that is up to 0.1 eV per atom above the lowest.", "r²SCAN can give a metal moments that are too large, or that the real one lacks, and can choose the wrong order."], "caution": "The crystal's structure or ground state is in some doubt; see the notes after the results.", "values": {"filled_shells": {"Ce 5d": {"electrons_per_atom": 2.3, "centre_eV": -2.71, "lower_mark_eV": -8.5, "upper_mark_eV": -0.5}, "Ce 4f": {"electrons_per_atom": 1.1, "centre_eV": -0.43, "lower_mark_eV": -2.0, "upper_mark_eV": -0.1}, "Co 3d": {"electrons_per_atom": 7.9, "centre_eV": -1.71, "lower_mark_eV": -3.4, "upper_mark_eV": -0.6}, "Ge 4s": {"electrons_per_atom": 1.3, "centre_eV": -8.83, "lower_mark_eV": -10.7, "upper_mark_eV": -4.7}, "Ge 4p": {"electrons_per_atom": 2.8, "centre_eV": -3.06, "lower_mark_eV": -6.7, "upper_mark_eV": -0.9}}, "states_at_the_fermi_level_per_eV_per_atom": 0.83, "mean_states_per_eV_per_atom_in_ranges_from_the_fermi_level": {"−1.5 to 0 eV": 1.13, "−0.3 to 0 eV": 0.91, "0 to 0.3 eV": 0.65, "0 to 1.5 eV": 2.08}, "shares_at_the_fermi_level_percent": {"Ce 4f": 53, "Co 3d": 21, "Ce 5d": 11, "Ge 4p": 10, "Ge 4s": 1, "the rest": 2}, "states_at_the_fermi_level_per_eV_per_atom_of_its_element": {"Ce 5d": 0.38, "Ce 4f": 1.77, "Co 3d": 0.69, "Ge 4s": 0.021, "Ge 4p": 0.17}}, "structure": {"cell": {"a": 4.22, "b": 16.799, "c": 4.18}, "sites": [["Ce", "4c", 0, 0.1103, 0.25], ["Co", "4c", 0, 0.3197, 0.25], ["Ge", "4c", 0, 0.4564, 0.25], ["Ge", "4c", 0, 0.7501, 0.25]], "relaxed_in": "r²SCAN", "starting_structure": "a calculated one from the Materials Project"}, "ground_state": {"method": "r²SCAN", "program": "our DFT code", "energy_above_hull_meV_per_atom": 0, "magnetic_order": "antiferromagnetic"}, "notes_on_the_results": {"notes": ["Within 1.5 eV of the Fermi level the density of states, per eV and atom and averaged over about 0.1 eV, is highest (5.45) at +1.40 eV. Within 1.5 eV of the Fermi level it is lowest (0.63) at +0.15 eV.", "The remaining notes are on the crystal's structure and ground state.", "In its magnetic order, a distortion strains the crystal by up to 0.3% and shifts atoms by up to 0.02 Å, which is averaged out in the structure that is given."]}, "run_times": {"this_property": ["Our DFT code, r²SCAN single point with density of states (16 atoms, 180 k-points, 968-point k-mesh for the density of states, spin-polarised): 7.4 min on 16 vCPUs (AMD EPYC)."]}}